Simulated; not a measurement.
{"formula": "TlBeInF4", "space_group": "P2_1/m", "property": "spin–orbit splittings at the band edges", "method": {"name": "r²SCAN with spin–orbit coupling", "program": "dft", "known_error": "In our tests on 11 semiconductors with no atom heavier than tellurium, r²SCAN's split-off energies were typically 5% under the measured ones (in Carrier and Wei, arXiv:cond-mat/0403409), while its gaps are usually too narrow, and its spin splittings have had only one test against measurement (Sakano et al., arXiv:1205.3005)."}, "notes": ["The bands, and so the gap, were made self-consistent with spin–orbit coupling, with no atom moved.", "The crystal has an inversion, which with time reversal keeps every level twofold, so no band's spins are split.", "Coordinates of k are in the reciprocal axes of the conventional cell.", "The remaining notes are on the crystal's structure and ground state.", "Without spin–orbit coupling, the gap in r²SCAN of a halide of Tl or Pb is typically about 10% too narrow.", "With spin–orbit coupling a gap in r²SCAN is usually too narrow, so it needn't be nearer the real one than the gap without."], "values": {"r²SCAN_gap_without_the_coupling_eV": 2.08, "r²SCAN_gap_with_the_coupling_eV": 1.95, "valence_top_at": "zone-boundary point k = (0, 0, 0.5)", "conduction_bottom_at": "near k = (0, 0.2, 0)", "valence_spin_splitting_meV": 0, "valence_spin_splitting_coefficient_α_eV_Å": 0, "conduction_spin_splitting_meV": 0, "conduction_spin_splitting_coefficient_α_eV_Å": 0}, "structure": {"cell": {"a": 5.9, "b": 5.616, "c": 7.173, "beta": 101.07}, "sites": [["Tl", "2e", 0.2191, 0.25, 0.0932], ["Be", "2e", 0.4974, 0.25, 0.7184], ["In", "2e", 0.8302, 0.25, 0.4335], ["F", "2e", 0.4588, 0.25, 0.4978], ["F", "2e", 0.7617, 0.25, 0.7915], ["F", "4f", 0.3877, 0.0246, 0.7921]], "relaxed_in": "r²SCAN", "starting_structure": "a calculated one from the Alexandria database"}, "ground_state": {"method": "r²SCAN", "program": "dft", "energy_above_hull_meV_per_atom": 20, "magnetic_order": "none"}, "notes_on_the_results": {"notes": ["Without the coupling, neither edge is a threefold level that lies clear of the other bands, so no split-off energy is given."]}, "run_times": {"this_property": ["r²SCAN+SOC single point with band energies (14 atoms, 40 k-points, with a search for the band edges over many further k-points): 13 s on 16 vCPUs (Intel Xeon)."]}}